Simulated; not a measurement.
{"formula": "Cs2PdI2Cl4", "space_group": "I4/mmm", "property": "electric field gradients and quadrupole couplings", "method": {"name": "r²SCAN+rVV10", "program": "dft", "known_error": "In our tests on 74 crystals, 83 quadrupole couplings of various elements lay typically 10% from the measured ones, and within 25% four times in five, though small ones can be far off."}, "notes": ["The gradients are for atoms at rest. Vzz is the tensor's principal value of largest size. A coupling is the size of eQVzz/h, for the isotope's tabulated quadrupole moment Q (Stone, IAEA, INDC(NDS)-0833, 2021).", "Spin–orbit coupling is left out, which can move the gradients at and beside I. In our tests it moved some heavy elements' by next to nothing, and Bi's in Bi₂Se₃ by over half.", "The remaining notes are on the crystal's structure and ground state.", "With spin–orbit coupling a gap in r²SCAN+rVV10 is usually too narrow, so it needn't be nearer the real one than the gap without."], "caution": "The crystal's structure or ground state is in some doubt; see the notes after the results.", "values": {"sites": {"Cs": {"Vzz_1e21_V_per_m2": 3.53, "asymmetry": 0.0, "isotope": "133Cs", "quadrupole_coupling_size_MHz": 0.293, "highest_NQR_line_MHz": 0.063}, "Pd": {"Vzz_1e21_V_per_m2": null}, "I": {"Vzz_1e21_V_per_m2": 122, "asymmetry": 0.0, "isotope": "127I", "quadrupole_coupling_size_MHz": 2035, "highest_NQR_line_MHz": 611}, "Cl": {"Vzz_1e21_V_per_m2": 19.7, "asymmetry": 0.04, "Vzz_axis": "at right angles to c (towards a neighbouring Pd)", "isotope": "35Cl", "quadrupole_coupling_size_MHz": 39.0, "highest_NQR_line_MHz": 19.5}}}, "structure": {"cell": {"a": 8.082, "c": 8.817}, "sites": [["Cs", "4d", 0, 0.5, 0.25], ["Pd", "2a", 0, 0, 0], ["I", "4e", 0, 0, 0.3391], ["Cl", "8h", 0.2026, 0.2026, 0]], "relaxed_in": "r²SCAN+rVV10", "starting_structure": "a measured one from the Crystallography Open Database"}, "ground_state": {"method": "r²SCAN+rVV10", "program": "dft", "energy_above_hull_meV_per_atom": 0, "magnetic_order": "none"}, "notes_on_the_results": {"notes": ["In 10²¹ V/m², Vzz comes out as −4.93 (asymmetry 0.00) at Pd. That isn't given as a value, since it's what is left of large parts that cancel, on which our codes have disagreed.", "Among the atoms of Cl, Vzz lies along 2 different directions.", "By Löwdin's projections, Cl's p orbital along the axis of Vzz holds 1.60 electrons, and the two across it 1.90 each on average. These counts move charge from anions to cations, so they compare only between sites with like neighbours, and to about 0.03 electron. In our tests such counts followed large changes of a gradient, but not always those of about 10%.", "The remaining notes are on the crystal's structure and ground state.", "In our tests on compounds of Rh, Ir, Pd, Pt or Au with oxygen or a halogen, so narrow a gap in r²SCAN+rVV10 was typically 45 to 65% narrower than HSE06's, which may itself be too wide."]}, "run_times": {"this_property": ["r²SCAN+rVV10 single point with electric field gradients (9 atoms, 5×5×5 k-mesh): 13 s on 4 vCPUs (AMD EPYC).", "r²SCAN+rVV10 single point (9 atoms, 5×5×5 k-mesh): 16 s on 4 vCPUs (AMD EPYC).", "Together these used 1.9 vCPU-minutes."]}}